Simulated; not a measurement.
{"material": "I4/mcm Co₂B(110) on Cmcm CaAg(010)", "family": "joints between two conductors", "design": {"substrate": "CaAg", "film": "Co2B", "fit": 1}, "method": "One abrupt interface between two stoichiometric slabs in vacuum, at 0 K, with the film strained to the substrate. Indices are on the axes of each space group's standard setting. Each crystal was relaxed beforehand in r²SCAN+rVV10 in VASP. The learned potential PET-MAD ranked its faces and endings, and with D3 chose the arrangement, and but for magnetic metals and some other magnets set the film's thinning and inner displacements and each slab's far face, which DFT holds as they are. r²SCAN+rVV10 in our DFT code (PAW, 480 eV, dipole correction) relaxed up to 6 Å on each side of the interface, and the same atoms of each slab alone, for up to three pairs of endings. The values are those of the pair with the highest work of separation less the cost of its two cuts, which is the potential's less what the bare slabs gain in DFT.", "check_against_measurements": {"summary": "The works were compared with published values for 30 pairs. The 6 pairs of solid elements, whose values rest on estimated surface energies, were 0.27 J/m² off (root mean square), but the 24 of a metal on a carbide, nitride or boride, mostly measured as liquid drops and then raised by 28% (the median by which the solid metals' calculated surface energies exceed their liquids' measured surface tensions), were 1.3 J/m² too high on average, and their differences hardly beat predicting none (1.15 against 1.26 J/m²). The work functions of 41 faces, nearly all of elements, were 0.31 eV off, and 0.11 eV too low on average. Works between other compounds, and the distance, are unchecked. About a fifth of the library was added after this comparison: most of its magnets, ordered alloys and semimetals, every crystal of over 24 atoms, and those with Pr, Nd or a noble gas.", "properties": {"work of separation": {"bar": "missed, with an error in a change of 1.18 J/m², against a bar of 0.45 and 1.44 for predicting no change", "least_change_taken_as_resolved": "1.45 J/m²"}, "contact potential": {"bar": "missed, with an error in a change of 0.41 eV, against a bar of 0.30 and 0.82 for predicting no change", "least_change_taken_as_resolved": "0.45 eV"}}}, "warnings": ["Nothing tests how far the two crystals would react in time, or whether this interface could be grown. Other faces, endings or oxygen contents can give very different values."], "substrate": {"formula": "CaAg", "space_group": "Cmcm", "lattice_lengths_A": [3.979, 11.276, 4.695], "face": "(010)", "cells_in_the_ending": 1, "outer_planes_before_relaxing": "Ca, Ag at 0.8 Å, Ag at 2.4 Å", "on_the_relaxed_bare_face": "each element's outermost atom lies at a depth of 0.0 Å for Ca and 0.7 Å for Ag", "bare_work_function_eV": 2.74}, "film": {"formula": "Co2B", "space_group": "I4/mcm", "lattice_lengths_A": [4.914, 4.914, 4.244], "face": "(110)", "cells_in_the_ending": 1, "outer_planes_before_relaxing": "Co₂, Co at 1.2 Å, B₂ at 1.7 Å, Co at 2.3 Å", "on_the_relaxed_bare_face": "each element's outermost atom lies at a depth of 0.0 Å for Co and 1.8 Å for B", "note": "The lattice lengths are the unstrained crystal's, and the bare levels the strained film's.", "bare_work_function_eV": 5.1}, "fit": "4 cells of Co₂B(110) on 3 of CaAg(010), with [1-1-1] along [100], in 56.1 Å² and 132 atoms; the film is strained by −0.1% and −4.9% in the plane and +2.7% along its normal", "values": {"work_of_separation_J_per_m2": 2.46, "shortest_distance_across_A": 2.7, "contact_potential_eV": 2.36}, "standard_errors": {}, "definitions": {"work_of_separation_J_per_m2": "The energy to part the interface into two relaxed slabs, with the film still strained.", "shortest_distance_across_A": "The shortest distance between an atom of the substrate and one of the film.", "contact_potential_eV": "The film's work function less the substrate's, on the bare faces that join."}, "search": ["the learned potential PET-MAD, with D3's dispersion, relaxed 32 placings of 2 pairs of endings, and has a work of separation of 2.78 J/m² for this one", "CaAg ends, before relaxing and in one cell of its face, in Ca, Ag at 0.8 Å, Ag at 2.4 Å", "Co₂B ends, before relaxing and in one cell of its face, in Co₂, Co at 1.2 Å, B₂ at 1.7 Å, Co at 2.3 Å", "the potential has no spin, and was given Ni in place of Co", "in the search, ferromagnetic Co₂B kept its bulk's structure throughout"], "other_endings": ["in the same DFT with Co₂B ending in Co, B₂ at 0.6 Å, Co at 1.1 Å, Co₂ at 2.3 Å, which ranks 0.36 J/m² behind: contact potential +1.64 eV and work of separation 2.28 J/m², with a bare work function of 4.38 eV for Co₂B and B–Ag nearest across (its joined cell's furthest atom, of Ag, moved 0.78 Å)"], "bonding": "shortest distance across 2.70 Å (Co–Ca, the film's atom first); contacts within 1.17 times their covalent radii and 0.7 Å of both atoms' shortest: Co–Ca 25.0 per nm² at 2.70–3.32 Å, Co–Ag 16.1 per nm² at 2.71–2.85 Å", "structure": {"cell_A": [[3.979, 0.0, 0.0], [0.0, 14.086, 0.0], [0.0, 0.0, 43.2]], "symbols": "Ca Ag Ag Ca Ca Ag Ag Ca Ca Ag Ag Ca Ca Ag Ag Ca Ca Ag Ag Ca Ca Ag Ag Ca Ca Ag Ag Ca Ca Ag Ag Ca Ca Ag Ag Ca Co B B Co Co Co Co B B Co Co Co Co B B Co Co Co Co B B Co Co Co Co B B Co Co Co Co B B Co Co Co Co B B Co Co Co Co B B Co Co Co Co B B Co Co Co Co B B Co Co Co Co B B Co Co Co Co B B Co Co Co Co B B Co Co Co Co B B Co Co Co Co B B Co Co Co Co B B Co Co Co", "substrate_atoms": 36, "positions_from_the_learned_potential_A": [[0.0, 1.18, 6.93], [1.99, 3.52, 7.71], [1.99, 1.17, 9.33], [3.98, 3.52, 10.09], [1.99, 1.17, 12.5], [3.98, 3.52, 13.27], [0.0, 1.17, 14.92], [1.99, 3.52, 15.7], [0.0, 1.18, 18.55], [1.99, 3.57, 18.92], [2.0, 1.16, 21.6], [3.98, 4.14, 21.34], [0.0, 5.87, 6.93], [1.99, 8.22, 7.71], [1.99, 5.87, 9.33], [3.98, 8.22, 10.09], [1.99, 5.87, 12.5], [3.98, 8.22, 13.27], [0.0, 5.87, 14.92], [1.99, 8.22, 15.7], [3.98, 5.84, 18.02], [1.99, 8.21, 18.62], [1.98, 6.07, 20.52], [3.98, 8.21, 20.87], [0.0, 10.57, 6.93], [1.99, 12.91, 7.71], [1.99, 10.56, 9.33], [3.98, 12.91, 10.09], [1.99, 10.56, 12.5], [3.98, 12.91, 13.27], [0.0, 10.56, 14.92], [1.99, 12.91, 15.7], [0.0, 10.6, 18.02], [2.0, 12.87, 18.93], [1.99, 10.35, 20.52], [0.01, 12.28, 21.33], [0.01, 4.68, 36.27], [2.0, 4.68, 35.68], [1.0, 6.44, 35.68], [2.99, 6.44, 35.1], [2.98, 4.09, 33.9], [1.01, 5.27, 33.9], [2.99, 6.44, 32.7], [1.0, 6.44, 32.11], [2.0, 4.68, 32.11], [0.01, 4.68, 31.53], [1.99, 5.85, 30.33], [0.02, 7.03, 30.33], [0.01, 4.68, 29.13], [2.0, 4.68, 28.54], [1.0, 6.44, 28.54], [2.99, 6.44, 27.96], [2.98, 4.09, 26.76], [1.01, 5.27, 26.76], [2.99, 6.44, 25.56], [1.0, 6.44, 24.98], [2.0, 4.68, 24.98], [0.01, 4.68, 24.39], [1.99, 5.85, 23.19], [0.02, 7.03, 23.19], [2.0, 1.16, 36.27], [0.01, 1.16, 35.68], [2.99, 2.92, 35.68], [1.0, 2.92, 35.1], [0.99, 0.57, 33.9], [3.0, 1.75, 33.9], [1.0, 2.92, 32.7], [2.99, 2.92, 32.11], [0.01, 1.16, 32.11], [2.0, 1.16, 31.53], [3.98, 2.33, 30.33], [2.01, 3.51, 30.33], [2.0, 1.16, 29.13], [0.01, 1.16, 28.54], [2.99, 2.92, 28.54], [1.0, 2.92, 27.96], [0.99, 0.57, 26.76], [3.0, 1.75, 26.76], [1.0, 2.92, 25.56], [2.99, 2.92, 24.98], [0.01, 1.16, 24.98], [2.0, 1.16, 24.39], [3.98, 2.33, 23.19], [2.01, 3.51, 23.19], [0.01, 11.72, 36.27], [2.0, 11.72, 35.68], [1.0, 13.48, 35.68], [2.99, 13.48, 35.1], [2.98, 11.13, 33.9], [1.01, 12.32, 33.9], [2.99, 13.48, 32.7], [1.0, 13.48, 32.11], [2.0, 11.72, 32.11], [0.01, 11.72, 31.53], [1.99, 12.89, 30.33], [0.02, 14.08, 30.33], [0.01, 11.72, 29.13], [2.0, 11.72, 28.54], [1.0, 13.48, 28.54], [2.99, 13.48, 27.96], [2.98, 11.13, 26.76], [1.01, 12.32, 26.76], [2.99, 13.48, 25.56], [1.0, 13.48, 24.98], [2.0, 11.72, 24.98], [0.01, 11.72, 24.39], [1.99, 12.89, 23.19], [0.02, 14.08, 23.19], [2.0, 8.2, 36.27], [0.01, 8.2, 35.68], [2.99, 9.96, 35.68], [1.0, 9.96, 35.1], [0.99, 7.61, 33.9], [3.0, 8.8, 33.9], [1.0, 9.96, 32.7], [2.99, 9.96, 32.11], [0.01, 8.2, 32.11], [2.0, 8.2, 31.53], [3.98, 9.37, 30.33], [2.01, 10.56, 30.33], [2.0, 8.2, 29.13], [0.01, 8.2, 28.54], [2.99, 9.96, 28.54], [1.0, 9.96, 27.96], [0.99, 7.61, 26.76], [3.0, 8.8, 26.76], [1.0, 9.96, 25.56], [2.99, 9.96, 24.98], [0.01, 8.2, 24.98], [2.0, 8.2, 24.39], [3.98, 9.37, 23.19], [2.01, 10.56, 23.19]], "relaxed_positions_A": [[0.0, 1.18, 6.93], [1.99, 3.52, 7.71], [1.99, 1.17, 9.33], [3.98, 3.52, 10.09], [1.99, 1.17, 12.5], [3.98, 3.52, 13.27], [0.0, 1.17, 14.92], [1.99, 3.52, 15.7], [0.0, 1.17, 18.49], [2.0, 3.56, 18.88], [2.0, 1.16, 21.64], [4.0, 4.0, 21.22], [0.0, 5.87, 6.93], [1.99, 8.22, 7.71], [1.99, 5.87, 9.33], [3.98, 8.22, 10.09], [1.99, 5.87, 12.5], [3.98, 8.22, 13.27], [0.0, 5.87, 14.92], [1.99, 8.22, 15.7], [3.98, 5.84, 17.99], [1.99, 8.21, 18.62], [2.0, 6.02, 20.43], [3.98, 8.21, 20.88], [0.0, 10.57, 6.93], [1.99, 12.91, 7.71], [1.99, 10.56, 9.33], [3.98, 12.91, 10.09], [1.99, 10.56, 12.5], [3.98, 12.91, 13.27], [0.0, 10.56, 14.92], [1.99, 12.91, 15.7], [-0.0, 10.59, 17.98], [1.99, 12.87, 18.88], [1.99, 10.4, 20.42], [-0.01, 12.42, 21.22], [0.01, 4.68, 36.31], [2.0, 4.68, 35.73], [1.0, 6.44, 35.73], [2.99, 6.44, 35.14], [2.98, 4.09, 33.94], [1.02, 5.27, 33.94], [2.99, 6.44, 32.74], [1.0, 6.44, 32.16], [2.0, 4.68, 32.16], [0.01, 4.68, 31.57], [1.99, 5.85, 30.37], [0.02, 7.04, 30.37], [0.01, 4.68, 29.17], [2.0, 4.68, 28.59], [1.0, 6.44, 28.59], [2.99, 6.45, 27.94], [3.0, 4.11, 26.79], [0.99, 5.27, 26.78], [2.98, 6.47, 25.62], [1.02, 6.43, 25.01], [1.99, 4.71, 25.01], [0.0, 4.68, 24.37], [2.0, 5.82, 23.13], [0.01, 6.98, 23.29], [2.0, 1.16, 36.31], [0.01, 1.16, 35.73], [2.99, 2.92, 35.73], [1.0, 2.92, 35.14], [0.99, 0.57, 33.94], [3.0, 1.75, 33.94], [1.0, 2.92, 32.74], [2.99, 2.92, 32.16], [0.01, 1.16, 32.16], [2.0, 1.16, 31.57], [3.98, 2.33, 30.37], [2.01, 3.51, 30.37], [2.0, 1.16, 29.17], [0.01, 1.16, 28.59], [2.99, 2.92, 28.59], [1.0, 2.92, 27.96], [1.02, 0.57, 26.81], [2.98, 1.75, 26.81], [1.0, 2.93, 25.66], [2.99, 2.93, 25.06], [0.01, 1.16, 25.09], [2.0, 1.16, 24.41], [3.99, 2.3, 23.33], [1.98, 3.47, 23.31], [0.01, 11.72, 36.31], [2.0, 11.72, 35.73], [1.0, 13.48, 35.73], [2.99, 13.48, 35.14], [2.98, 11.13, 33.94], [1.02, 12.32, 33.94], [2.99, 13.48, 32.74], [1.0, 13.48, 32.16], [2.0, 11.72, 32.16], [0.01, 11.72, 31.57], [1.99, 12.89, 30.37], [0.02, 14.08, 30.37], [0.01, 11.72, 29.17], [2.0, 11.72, 28.59], [1.0, 13.48, 28.59], [2.99, 13.48, 27.96], [3.01, 11.13, 26.79], [1.0, 12.3, 26.79], [3.0, 13.47, 25.66], [1.01, 13.48, 25.06], [2.01, 11.7, 25.01], [0.02, 11.73, 24.37], [2.01, 12.93, 23.31], [0.01, 14.11, 23.33], [2.0, 8.2, 36.31], [0.01, 8.2, 35.73], [2.99, 9.96, 35.73], [1.0, 9.96, 35.14], [0.99, 7.61, 33.94], [3.0, 8.8, 33.94], [1.0, 9.96, 32.74], [2.99, 9.96, 32.16], [0.01, 8.2, 32.16], [2.0, 8.2, 31.57], [3.98, 9.37, 30.37], [2.01, 10.56, 30.37], [2.0, 8.2, 29.17], [0.01, 8.2, 28.59], [2.99, 9.96, 28.59], [1.01, 9.96, 27.94], [1.0, 7.61, 26.78], [2.99, 8.8, 26.78], [1.02, 9.94, 25.63], [2.98, 9.97, 25.01], [0.01, 8.2, 25.03], [2.0, 8.2, 24.17], [3.99, 9.42, 23.29], [2.0, 10.59, 23.13]], "largest_force_eV_per_A": 0.041}, "run_times": ["structure search with the learned potential PET-MAD and D3 (132 atoms): 238 s on 16 vCPUs (AMD EPYC).", "r²SCAN+rVV10 relaxation of a slab in our DFT code, 6 runs (96 to 132 atoms): 1,090 to 6,633 s each on 16 vCPUs (AMD EPYC, Intel Xeon).", "r²SCAN+rVV10 single point of a slab in our DFT code, 2 runs (132 atoms): 1,377 to 1,515 s each on 60 vCPUs (AMD EPYC, Intel Xeon).", "r²SCAN+rVV10 relaxation of a slab in our DFT code (36 atoms): 141 s on 16 vCPUs (Intel Xeon).", "r²SCAN+rVV10 single point of a slab in our DFT code (36 atoms): 100 s on 16 vCPUs (AMD EPYC).", "r²SCAN+rVV10 single point of a slab in our DFT code, 2 runs (96 atoms): 633 to 743 s each on 16 vCPUs (Intel Xeon).", "a step, with no result as it stopped with an error, 4 runs: 1,446 to 3,188 s each on 16 vCPUs (Intel Xeon)."]}